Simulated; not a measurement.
{"formula": "K2Mg(CO3)2", "space_group": "R-3m", "property": "the elastic constants, and the bulk, shear and Young's moduli", "method": {"name": "small strains, starting from the crystal as relaxed in LAK", "program": "VASP 6.6.1", "run_in": "LAK", "as_run": ["VASP strained the relaxed crystal, in LAK."], "by_quantity": ["bulk modulus: LAK, Hill's mean"], "in_general": "The cell is strained slightly along each independent direction, its atoms are relaxed, and the elastic constants are read from the stresses, in the ground state's own method and magnetic order. The moduli are Hill's means for a dense polycrystal at 0 K. They say how a perfect crystal gives at first, and nothing of when it yields or breaks. Our DFT code, VASP or ABINIT gives the forces and stresses, and our own scripts fit the constants to them. Outside our DFT code they also relax the atoms, and they correct VASP's stress for its cutoff."}, "notes": ["VASP strained the relaxed crystal, in LAK."], "caution": "Some of these results are doubtful; see the notes after them.", "structure": {"cell": {"a": 5.143, "c": 17.13}, "sites": [["K", "6c", 0, 0, 0.2088], ["Mg", "3a", 0, 0, 0], ["C", "6c", 0, 0, 0.4043], ["O", "18h", 0.1449, 0.8551, 0.5944]], "relaxed_in": "LAK", "starting_structure": "a calculated one from the Materials Project"}, "values": {"bulk_modulus_in_GPa": 73, "shear_modulus_in_GPa": 30, "Young's_modulus_in_GPa": 79}, "notes_on_the_results": {"notes": ["Elastic constants in GPa (atoms relaxed under strains of about 1%, x along a and y in the plane of a and b): C₁₁ = 193, C₁₂ = 62.0, C₁₃ = 39.1, C₃₃ = 74.5, C₄₄ = 11.1, C₁₄ = −0.4.", "A polycrystal, by Hill's mean: bulk modulus 73.4 GPa, shear modulus 29.8 GPa, Young's modulus 78.7 GPa, Poisson's ratio 0.32. The crystal is so anisotropic that the mean is only a rough guide, since Reuss's and Voigt's bounds put the shear modulus between 20.7 and 38.9 GPa."]}, "run_times": {"this_calculation": ["The learned potential PET-OMat, finite-difference Hessian to precondition DFT's relaxation, 5 runs (11 atoms): 15 to 20 s each on 4 vCPUs (AMD EPYC), summing to 83 s.", "VASP, LAK relaxation in a fixed cell for the elastic constants, 5 runs (11 atoms, 196 k-points): from 79 s (2 steps) to 5.4 min (4 steps) on 16 vCPUs (AMD EPYC), summing to 20 min.", "Together these used 5.4 vCPU-hours."]}}